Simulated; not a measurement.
{"property": "adsorption energy", "adsorbate": "SiMe3(NMe2)", "adsorbate_name": "(dimethylamino)trimethylsilane", "adsorbate_formula": "C5H15NSi", "surface": "bare tetragonal SrTiO₃(001), SrO-ended", "series": ["Adsorption of SiMe3(NMe2) on bare TiO₂ and SrTiO₃, changing the form and face"], "definition": "The energy of the slab with one adsorbate, less those of the relaxed clean slab and the free adsorbate, so that a negative one means binding. It has no zero-point, thermal or spin–orbit term.", "method": "Plane-wave PAW DFT, with a dipole correction and Gaussian smearing of 0.01 eV, extrapolated to none. r²SCAN+rVV10 relaxed the slabs at a cutoff of 570 eV with a shifted 2×2 mesh. rev-vdW-DF2, RPBE-D3, HSE06-D3 and ωB97M-V are self-consistent single points on those structures, at 510 eV (570 for ωB97M-V). D3 is the dftd3 library's, with zero damping for RPBE and Becke–Johnson damping for HSE06. The free adsorbate is in a box, at Γ, relaxed from a conformer that the learned potential OrbMol chose. The DFT code's cutoffs are the middle of a smooth edge, and its single points have its search for lower electronic states. The slab's runs have no spin, and that with the adsorbate was tested for a magnetic state.", "slab": "The slab was cut from the bulk crystal, with 5 planes, of which the lowest 2 are held. Its back is bare and relaxed. Its cell has 24 Sr, 56 O and 16 Ti, and one adsorbate on one side, which is 0.83 per nm².", "search": "The learned potential PET-MAD with D3 and another learned potential proposed poses from 240 starts and 48 further moves. DFT took a few steps in 10 trials, and went on to relax 5. The search was for the whole molecule, and didn't look for its reactions, whose products may lie much lower. Starts were put in contact, so a barrier may lie between the gas and a structure here.", "known_errors": "Against 25 measured energies of small molecules on bare MgO, TiO₂ and ZnO, r²SCAN+rVV10 passed our check. It missed them by 0.12 eV on average (20% of their mean), always binding too strongly, and changes between like cases by 0.08 eV (23%). The other methods' errors in the energies were 9% in rev-vdW-DF2, 17% in RPBE-D3, 24% in HSE06-D3 and 19% in ωB97M-V. None of those adsorbates had Si, so this case counts as unchecked. In 76 adsorptions of molecules on silicon and, less often, its oxide and nitride, mostly weak ones, the mean differences from our values corrected to CCSD(T) were 8% (0.05 eV) for r²SCAN+rVV10, 10% for rev-vdW-DF2, 12% for ωB97M-V, 15% for RPBE-D3 and 17% for HSE06-D3. In 70 random cases, two searches that were at least as thorough as this one differed by over 0.05 eV in five (by up to 1.2 eV, or about 50%), and in a sixth only one of them found a minimum with the molecule whole. So a lower structure is missed in a few per cent or more. In 25 cases, 1.3 to 2 times the area moved the energy by 0.02 eV on average (1%), and 0.19 at most. In 27 cases on nine crystalline faces, a slab half as thick again moved it by 0.01 eV on average (1%) and 0.08 at most, but on rutile TiO₂(110) the thickness moved it by up to 0.3 eV (12%).", "notes": ["This slab is the plain cut of the crystal's low-temperature form, and leaves out any reconstruction of the real face."], "adsorption_energy_eV": {"r²SCAN+rVV10": -1.05, "rev-vdW-DF2": -0.88, "RPBE-D3": -1.08, "HSE06-D3": -1.33, "ωB97M-V": -1.09}, "agreement": "The 5 functionals agree on the sign. They span 0.45 eV, or 43% of r²SCAN+rVV10's value.", "log10_of_the_desorption_rate_per_s": {"about": "Only an estimate, which takes the binding energy for the barrier. Its prefactor of 1e16 per second is assumed, and could be off by two or three powers of ten. Each 0.1 eV of error in the energy is about another, and r²SCAN+rVV10 mostly binds too strongly, so the true rate is probably higher, and may lie outside the range. A reaction may come first.", "150 °C": {"r²SCAN+rVV10": 3, "range_over_the_functionals": [0, 6]}, "300 °C": {"r²SCAN+rVV10": 7, "range_over_the_functionals": [4, 8]}}, "in_r²SCAN+rVV10": {"geometry": {"about": "A bond here is a distance within 0.4 Å of the sum of two covalent radii, or 0.3 Å with H.", "binding": "Its N is bonded to 1 Sr of the surface.", "bonds_to_the_surface": {"adsorbate N (which had bonds to 2 C and 1 Si) to surface Sr (which had bonds to 8 O)": {"ang": [2.83], "bond_index_ICOBI": [0.07]}}, "height_of_its_lowest_N_over_the_outermost_O_and_Sr_ang": 2.73, "its_most_changed_bonds_free_and_adsorbed_ang": {"Si–N": [[1.735, 1.762]], "C–N": [[1.449, 1.467], [1.449, 1.466]], "Si–C": [[1.877, 1.865], [1.869, 1.876], [1.869, 1.873]]}, "angles_free_and_adsorbed_deg": {"at its bonded N": [[111.6, 120.0, 120.1], [109.7, 115.1, 116.4]]}, "largest_move_in_the_slab_but_for_H_ang": {"O": 0.05}, "shortest_distance_to_its_periodic_images_ang": 5.99}, "parts_of_the_energy_eV": {"straining_the_slab": 0.02, "straining_the_adsorbate": 0.13, "between_its_periodic_images_without_the_slab": 0.0, "joining_the_two_in_those_shapes": -1.2}, "rVV10's_term_within_the_whole_eV": -0.48, "bader_charges_e": {"net_on_the_adsorbate's_atoms": -0.06, "at_its_closest_bonds_before_and_after": {"adsorbate N (which had bonds to 2 C and 1 Si)": [-1.51, -1.49], "surface Sr (which had bonds to 8 O)": [1.61, 1.61]}}, "dipole_of_the_free_adsorbate_debye": 0.21, "shift_of_the_vacuum_level_on_adsorption_eV": -0.15, "other_relaxed_structures": [{"binding": "Its Si is bonded to 1 O of the surface; its N is bonded to 1 Sr of the surface; 4 of its C are each bonded to 1 Sr of the surface.", "closest_bonds": ["adsorbate Si (which had bonds to 3 C and 1 N) to surface O (which had bonds to 4 Sr and 1 Ti), 1.67 Å", "adsorbate N (which had bonds to 2 C and 1 Si) to surface Sr (which had bonds to 8 O), 2.64 Å"], "energy_from_the_same_zero_eV": -0.86}, {"binding": "Its C is near enough to the surface's Sr for a long or partial bond.", "closest_bonds": ["adsorbate C (which had bonds to 3 H and 1 Si) to surface Sr (which had bonds to 8 O), 3.23 Å"], "energy_from_the_same_zero_eV": -0.71}], "structure": {"about": "In Å, from the slab's nearest atom, with z along the outward normal.", "cell_ang": [[11.005, 0.0, 0.0], [0.0, 11.005, 0.0], [0.0, 0.0, 29.0]], "adsorbate": ["Si 0.19 -1.76 3.45", "C 0.12 -1.98 5.31", "H 0.88 -2.68 5.67", "H 0.29 -1.02 5.82", "H -0.85 -2.35 5.64", "C 1.86 -1.07 2.94", "H 1.77 0.00 2.75", "H 2.19 -1.59 2.03", "H 2.62 -1.22 3.70", "C -1.19 -0.65 2.87", "H -0.90 -0.29 1.86", "H -1.28 0.22 3.53", "H -2.16 -1.15 2.84", "C 1.15 -4.24 2.82", "N 0.02 -3.31 2.63", "C -1.24 -4.03 2.83", "H 2.08 -3.75 2.55", "H 0.98 -5.10 2.16", "H 1.22 -4.61 3.85", "H -2.08 -3.42 2.50", "H -1.40 -4.33 3.88", "H -1.21 -4.94 2.22"], "nearest_atoms_of_the_slab": ["O 0.00 0.00 0.00", "O 2.74 -2.79 0.01", "O -0.04 -5.59 0.00", "O -2.83 -2.78 0.01", "Sr 2.71 -0.02 -0.19", "Sr -2.82 -0.03 -0.19", "Sr -0.04 -2.81 -0.15", "Sr -2.81 -5.55 -0.20", "Sr 2.72 -5.55 -0.20", "Sr -0.04 2.71 -0.20", "Ti -0.04 -0.04 -1.91"]}}, "orbital_levels_from_the_vacuum_eV": {"about": "A thin slab's edges differ from a thick crystal's, and may be those of either face. An empty level within 1.2 eV of the vacuum is left out.", "r²SCAN+rVV10": {"clean_slab_over_the_whole_zone": {"highest_filled": -4.12, "lowest_empty": -1.72}, "free_adsorbate": {"highest_filled": -4.97}, "clean_slab_on_the_mesh": {"highest_filled": -4.13, "lowest_empty": -1.39}, "with_the_adsorbate_on_the_mesh": {"highest_filled": -3.98, "lowest_empty": -1.24, "shares_of_those_on_the_adsorbate": [0.0, 0.0]}}, "HSE06": {"clean_slab_over_the_whole_zone": {"highest_filled": -4.76, "lowest_empty": -1.23}, "free_adsorbate": {"highest_filled": -5.67}, "with_the_adsorbate_on_the_mesh": {"highest_filled": -4.62, "shares_of_those_on_the_adsorbate": [0.0]}}}, "runs_below": "They are those on the slab with its adsorbate, and any that ran out of memory. The references' had like inputs, and are left out with their warnings. The first steps were stopped after six on purpose, which the DFT code can call a failure.", "run_times": ["relaxations with a learned potential, and not DFT (118 atoms): 31 s on one shared H100.", "search for poses with the learned potential PET-MAD-S 1.6.0 and D3 (118 atoms): 1,828 s on 16 vCPUs (AMD EPYC).", "r²SCAN+rVV10 first steps from several poses in the DFT code, 3 runs (118 atoms): 355 to 2,687 s each on 8 vCPUs (AMD EPYC, Intel Xeon).", "r²SCAN+rVV10 relaxation, 5 runs (118 atoms): 214 to 1,214 s each on 8 vCPUs (AMD EPYC, Intel Xeon).", "r²SCAN+rVV10 single point, 3 runs (118 atoms): 312 to 395 s each on 16 vCPUs (AMD EPYC).", "rev-vdW-DF2 and RPBE single points (118 atoms): 140 s on 8 vCPUs (Intel Xeon).", "run in the DFT code that needed more memory, 2 runs: 576 to 1,685 s each on 8 vCPUs (AMD EPYC).", "HSE06 single point (118 atoms): 1,119 s on 16 vCPUs (AMD EPYC).", "ωB97M-V single point (118 atoms): 3,620 s on 16 vCPUs (AMD EPYC)."]}